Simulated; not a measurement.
{"material": "amorphous B₀.₉Dy₀.₁O₁.₅ on 4H-SiC", "family": "amorphous insulators on GaN and silicon carbide", "design": {"channel": "4H-SiC", "host": "B", "guest": "Dy", "share": 0.1, "nitrogen": 0}, "what": "one cell of amorphous B₀.₉Dy₀.₁O₁.₅", "formula": "Dy5B45O75", "method": "Quenched from the melt with the learned potential PET-MAD, which also gave the vibrations, and relaxed with its cell in r²SCAN (our DFT code). The gap with vibrations is from one snapshot, so its difference from the gap at rest is noisy. A gap is at Γ. It passes over one filled level for every 20 anions, and up to as many empty ones that are spread over fewer than ten atoms. The optical permittivity is from r²SCAN in VASP.", "check_against_measurements": {"summary": "Barriers for holes were compared with 18 photoemission values from three groups, mostly of simple oxides on GaN. A change of insulator within one group's values was 0.63 eV off, against 1.03 eV for predicting no change, but among the metal oxides alone it was hardly better than predicting no change. Barriers for electrons failed the same check (1.6 eV off, no better than no change), and oxynitrides, the interface's own dipole and the other properties are unchecked.", "properties": {"barrier for holes": {"bar": "missed, with an error in a change of 0.63 eV, where 0.5 was allowed and predicting no change gives 1.03", "least_change_taken_as_resolved": "0.65 eV"}}, "failed": {"barrier for electrons": "an error in a change of 1.63 eV, against a bar of 0.50 and 1.60 for predicting no change"}}, "known_limit": "Against 12 measured cases on GaN and SiC, ten of this method's conduction edges were within about 0.8 eV, as often high as low. MgO's was about 3 eV too low, and that of an oxide of Al and Ti 1.5 eV too high. So a change in the barrier for electrons between insulators was no better than predicting none. Where our DFT code holds a lanthanide's 4f shell in the core, it uses pslibrary's PAW files with an added f projector. That projector was set by agreement with VASP, so a repeat in VASP isn't wholly independent.", "caveats": ["The learned potential treated Dy as Y. DFT has Dy with its 4f shell in the core, so the edges leave out any 4f levels.", "By our own rule, a cell is partly crystallised if its cations' strongest Bragg peak is over half a perfect crystal's. Glassy ones have 0.15 to 0.4 of it, and some lie between.", "The hybrid's gaps of these glasses can miss those of real films by about 2 eV either way. Silica's is 9.9 eV against a measured 8.9 (Afanas'ev and Stesmans, 2000), and MgO's barriers on GaN are 2.3 eV for holes and 0.1 for electrons, against a measured 1.2 and 2.8 (Supardan and colleagues, 2019)."], "quench_ps": 15.0, "partly_crystallised": false, "density_g_cm3": 2.433, "optical_permittivity_zz": 2.192, "gap_ev": {"r2scan": 5.764, "hse06": 6.832, "dielectric_dependent_pbe0": 9.613, "dielectric_dependent_pbe0_with_vibrations": 8.861}, "cations": {"B": {"anions_around": 3.044, "median_bond_angstrom": 1.368}, "Dy": {"anions_around": 7.2, "median_bond_angstrom": 2.344}}, "largest_force_left_ev_angstrom": 0.676, "structure_from_learned_potential": {"lattice_angstrom": [[12.034, 0.0, 0.0], [0.0, 12.034, 0.0], [0.0, 0.0, 12.034]], "sites_fractional": [["B", 0.3959, 0.7216, 0.757], ["O", 0.4052, 0.9002, 0.5617], ["O", 0.194, 0.0952, 0.8274], ["O", 0.9199, 0.2959, 0.2203], ["B", 0.3208, 0.8577, 0.0643], ["B", 0.8646, 0.8718, 0.9167], ["O", 0.5962, 0.7903, 0.6611], ["B", 0.4661, 0.858, 0.4784], ["B", 0.7128, 0.4165, 0.334], ["B", 0.8089, 0.2888, 0.2184], ["B", 0.3967, 0.0259, 0.9623], ["O", 0.7438, 0.3095, 0.3141], ["O", 0.8942, 0.8811, 0.4643], ["O", 0.1669, 0.354, 0.8774], ["O", 0.923, 0.9722, 0.2884], ["B", 0.8319, 0.628, 0.6549], ["B", 0.6381, 0.2351, 0.1278], ["O", 0.3848, 0.0671, 0.8579], ["B", 0.3843, 0.5375, 0.4832], ["B", 0.1264, 0.8185, 0.4338], ["O", 0.8061, 0.795, 0.9781], ["B", 0.5209, 0.063, 0.131], ["O", 0.1465, 0.6699, 0.6761], ["O", 0.2689, 0.8591, 0.1671], ["O", 0.5598, 0.3102, 0.0957], ["O", 0.298, 0.2807, 0.6732], ["O", 0.4464, 0.0895, 0.3813], ["Dy", 0.5924, 0.8038, 0.2844], ["O", 0.6312, 0.4942, 0.1171], ["O", 0.7279, 0.6531, 0.1879], ["Dy", 0.3196, 0.6773, 0.3131], ["O", 0.1905, 0.4961, 0.747], ["O", 0.9557, 0.3934, 0.5504], ["B", 0.7552, 0.6144, 0.3019], ["O", 0.3334, 0.6297, 0.7358], ["O", 0.0318, 0.8264, 0.671], ["O", 0.6082, 0.4396, 0.3744], ["O", 0.0737, 0.9104, 0.3942], ["O", 0.4263, 0.8185, 0.3817], ["B", 0.2106, 0.2806, 0.3785], ["B", 0.3907, 0.6875, 0.1132], ["O", 0.6452, 0.6342, 0.3628], ["O", 0.7878, 0.4984, 0.3109], ["B", 0.7206, 0.7299, 0.9385], ["B", 0.8165, 0.9493, 0.5133], ["B", 0.8563, 0.3424, 0.5688], ["Dy", 0.0309, 0.1387, 0.2401], ["B", 0.3573, 0.911, 0.6628], ["B", 0.0666, 0.6381, 0.3808], ["B", 0.3569, 0.4229, 0.9908], ["O", 0.7311, 0.9121, 0.2738], ["O", 0.8445, 0.23, 0.567], ["O", 0.3046, 0.0073, 0.6882], ["O", 0.4768, 0.9906, 0.211], ["O", 0.3553, 0.8259, 0.7383], ["O", 0.8389, 0.6832, 0.3496], ["B", 0.6769, 0.5989, 0.102], ["O", 0.1395, 0.73, 0.3586], ["O", 0.813, 0.6519, 0.5443], ["B", 0.8803, 0.6685, 0.4538], ["B", 0.8885, 0.0373, 0.0483], ["O", 0.3181, 0.48, 0.8992], ["O", 0.4223, 0.1938, 0.5431], ["O", 0.0168, 0.1555, 0.8708], ["O", 0.7497, 0.2584, 0.1259], ["B", 0.1956, 0.3039, 0.9785], ["B", 0.3898, 0.1731, 0.4385], ["O", 0.2926, 0.3353, 0.0303], ["B", 0.8175, 0.9639, 0.2342], ["B", 0.9613, 0.9202, 0.3823], ["O", 0.9044, 0.6829, 0.7215], ["O", 0.4923, 0.325, 0.6672], ["O", 0.7685, 0.5486, 0.7034], ["O", 0.3126, 0.2315, 0.379], ["B", 0.5027, 0.427, 0.623], ["O", 0.1667, 0.3409, 0.464], ["B", 0.8785, 0.1558, 0.488], ["O", 0.5939, 0.4938, 0.6365], ["B", 0.5947, 0.7497, 0.7677], ["B", 0.0374, 0.1688, 0.9785], ["O", 0.9639, 0.1252, 0.057], ["Dy", 0.0048, 0.3814, 0.3677], ["Dy", 0.1322, 0.3339, 0.6373], ["O", 0.9565, 0.1777, 0.4106], ["O", 0.3199, 0.9533, 0.0023], ["B", 0.2926, 0.0566, 0.7901], ["O", 0.4118, 0.4667, 0.5658], ["B", 0.227, 0.6036, 0.715], ["B", 0.0961, 0.1405, 0.7869], ["O", 0.4666, 0.5739, 0.4054], ["B", 0.7058, 0.4768, 0.6396], ["O", 0.8191, 0.0208, 0.1349], ["B", 0.5507, 0.4223, 0.08], ["O", 0.6035, 0.1327, 0.1623], ["O", 0.7463, 0.8975, 0.5879], ["O", 0.3144, 0.6138, 0.1467], ["O", 0.2933, 0.0138, 0.2869], ["B", 0.2277, 0.9628, 0.206], ["O", 0.1343, 0.0083, 0.1742], ["O", 0.3713, 0.7646, 0.0265], ["B", 0.2298, 0.4434, 0.8419], ["O", 0.8892, 0.9749, 0.9566], ["O", 0.9095, 0.8552, 0.8152], ["O", 0.6735, 0.6456, 0.9974], ["O", 0.1724, 0.8093, 0.5363], ["B", 0.4039, 0.0309, 0.2948], ["O", 0.2852, 0.58, 0.4644], ["O", 0.4789, 0.7103, 0.1831], ["O", 0.142, 0.2717, 0.2882], ["B", 0.5752, 0.5476, 0.3831], ["O", 0.5837, 0.8607, 0.4818], ["O", 0.4867, 0.062, 0.0233], ["B", 0.9467, 0.7862, 0.7355], ["O", 0.1241, 0.2288, 0.0254], ["O", 0.6854, 0.7575, 0.8336], ["O", 0.994, 0.6631, 0.4682], ["O", 0.0763, 0.1767, 0.6856], ["B", 0.6455, 0.8506, 0.5797], ["O", 0.456, 0.4589, 0.0304], ["B", 0.1171, 0.7676, 0.6273], ["B", 0.3976, 0.2668, 0.6292], ["O", 0.4979, 0.704, 0.803], ["O", 0.8159, 0.0582, 0.4946], ["O", 0.755, 0.3962, 0.5797], ["O", 0.0716, 0.5445, 0.3264]]}, "structure_after_r2scan": {"lattice_angstrom": [[11.373, -0.431, -0.052], [-0.431, 12.372, 0.636], [-0.052, 0.636, 12.168]], "sites_fractional": [["B", 0.398, 0.7259, 0.7609], ["O", 0.3746, 0.8837, 0.5689], ["O", 0.1994, 0.0999, 0.8117], ["O", 0.9286, 0.3143, 0.186], ["B", 0.3074, 0.8634, 0.0766], ["B", 0.9145, 0.8533, 0.9345], ["O", 0.586, 0.8643, 0.7051], ["B", 0.4489, 0.8325, 0.5105], ["B", 0.7076, 0.4002, 0.3278], ["B", 0.8114, 0.3109, 0.1935], ["B", 0.4007, 0.0253, 0.9496], ["O", 0.7595, 0.3124, 0.2982], ["O", 0.8136, 0.8826, 0.425], ["O", 0.1524, 0.3782, 0.8632], ["O", 0.8737, 0.9889, 0.2538], ["B", 0.8601, 0.6243, 0.6812], ["B", 0.619, 0.2716, 0.1082], ["O", 0.3936, 0.053, 0.8384], ["B", 0.4113, 0.4924, 0.5371], ["B", 0.0668, 0.8139, 0.4261], ["O", 0.8382, 0.7793, 0.9947], ["B", 0.5017, 0.0916, 0.1153], ["O", 0.1969, 0.6781, 0.585], ["O", 0.2395, 0.8691, 0.1679], ["O", 0.5341, 0.341, 0.0739], ["O", 0.3548, 0.3339, 0.6001], ["O", 0.4422, 0.0766, 0.3787], ["Dy", 0.5955, 0.7754, 0.3352], ["O", 0.6115, 0.5086, 0.135], ["O", 0.7097, 0.658, 0.212], ["Dy", 0.2973, 0.6365, 0.3611], ["O", 0.1959, 0.5128, 0.7167], ["O", 0.9807, 0.37, 0.5201], ["B", 0.7209, 0.5967, 0.3204], ["O", 0.3665, 0.642, 0.703], ["O", 0.0823, 0.742, 0.7224], ["O", 0.5919, 0.3907, 0.3637], ["O", 0.01, 0.8846, 0.3547], ["O", 0.4196, 0.7629, 0.4359], ["B", 0.2317, 0.2821, 0.3448], ["B", 0.3642, 0.6964, 0.1593], ["O", 0.5986, 0.5808, 0.3654], ["O", 0.7761, 0.4963, 0.3237], ["B", 0.725, 0.7527, 0.9641], ["B", 0.8196, 0.9528, 0.5061], ["B", 0.8966, 0.302, 0.575], ["Dy", 0.0297, 0.1566, 0.2064], ["B", 0.3362, 0.8998, 0.6715], ["B", 0.0545, 0.6259, 0.3997], ["B", 0.3316, 0.4654, 0.9869], ["O", 0.6722, 0.9125, 0.2362], ["O", 0.8711, 0.197, 0.5516], ["O", 0.2859, 0.9941, 0.6852], ["O", 0.4321, 0.03, 0.1912], ["O", 0.3389, 0.8197, 0.7565], ["O", 0.7728, 0.6762, 0.391], ["B", 0.6587, 0.6148, 0.1225], ["O", 0.1152, 0.729, 0.3783], ["O", 0.8173, 0.6711, 0.5826], ["B", 0.8473, 0.6548, 0.4777], ["B", 0.8797, 0.0234, 0.0212], ["O", 0.2931, 0.5236, 0.8924], ["O", 0.451, 0.1944, 0.517], ["O", 0.0205, 0.1658, 0.852], ["O", 0.7363, 0.3062, 0.1058], ["B", 0.1744, 0.3316, 0.9686], ["B", 0.4062, 0.1683, 0.4191], ["O", 0.2665, 0.3718, 0.0284], ["B", 0.7677, 0.9641, 0.1914], ["B", 0.9005, 0.9216, 0.3474], ["O", 0.8811, 0.6893, 0.7646], ["O", 0.5603, 0.3189, 0.6159], ["O", 0.8824, 0.5168, 0.696], ["O", 0.3316, 0.227, 0.3508], ["B", 0.5834, 0.4238, 0.6365], ["O", 0.1939, 0.3414, 0.4241], ["B", 0.9206, 0.1442, 0.473], ["O", 0.6847, 0.4614, 0.6861], ["B", 0.5902, 0.7972, 0.8029], ["B", 0.0223, 0.1779, 0.9583], ["O", 0.9374, 0.1256, 0.0316], ["Dy", 0.0214, 0.3741, 0.341], ["Dy", 0.1709, 0.369, 0.5952], ["O", 0.9763, 0.1902, 0.3812], ["O", 0.3205, 0.9493, 0.9968], ["B", 0.2912, 0.0477, 0.7779], ["O", 0.5088, 0.5031, 0.6024], ["B", 0.2687, 0.6003, 0.6459], ["B", 0.1098, 0.1624, 0.7741], ["O", 0.4257, 0.4807, 0.4232], ["B", 0.7987, 0.4345, 0.6778], ["O", 0.7801, 0.9947, 0.0802], ["B", 0.5278, 0.45, 0.0789], ["O", 0.5869, 0.1668, 0.1454], ["O", 0.7458, 0.9401, 0.5934], ["O", 0.2801, 0.617, 0.1894], ["O", 0.2706, 0.9884, 0.3066], ["B", 0.2093, 0.9639, 0.2089], ["O", 0.1295, 0.0284, 0.1667], ["O", 0.3599, 0.7703, 0.065], ["B", 0.2143, 0.4753, 0.8243], ["O", 0.9289, 0.9601, 0.9537], ["O", 0.988, 0.8249, 0.8568], ["O", 0.656, 0.6726, 0.0216], ["O", 0.0687, 0.8183, 0.5367], ["B", 0.3823, 0.0338, 0.2932], ["O", 0.3059, 0.5378, 0.5522], ["O", 0.4504, 0.7145, 0.2377], ["O", 0.1587, 0.2808, 0.2547], ["B", 0.5398, 0.4828, 0.3827], ["O", 0.5734, 0.8589, 0.5132], ["O", 0.4886, 0.0791, 0.0057], ["B", 0.982, 0.7527, 0.7805], ["O", 0.1027, 0.2438, 0.0133], ["O", 0.6859, 0.8089, 0.8694], ["O", 0.9539, 0.6166, 0.4604], ["O", 0.1061, 0.2205, 0.6768], ["B", 0.6367, 0.888, 0.6055], ["O", 0.4346, 0.5006, 0.0324], ["B", 0.117, 0.7441, 0.6161], ["B", 0.4496, 0.2816, 0.578], ["O", 0.4993, 0.7218, 0.8246], ["O", 0.9085, 0.0313, 0.4873], ["O", 0.8248, 0.3354, 0.6533], ["O", 0.1082, 0.5425, 0.3681]]}, "run_times": ["r²SCAN and HSE06 on the channel's crystal in our DFT code (8 atoms): 8 s on 16 vCPUs (Intel Xeon).", "melt, quench and vibrations of the glass with PET-MAD, 6 runs (125 atoms): 2,662 to 3,366 s each on 4 vCPUs (AMD EPYC).", "r²SCAN relaxation of the glass in our DFT code, 6 runs (125 atoms): 590 to 1,026 s each on 16 vCPUs (Intel Xeon).", "levels of the glass in our DFT code, once with HSE06 and twice with dielectric-dependent PBE0, 6 runs (125 atoms): 305 to 611 s each on 16 vCPUs (Intel Xeon).", "melt and quench of the insulator on the channel with PET-MAD, 10 runs (300 atoms): 1,285 to 2,053 s each on 16 vCPUs (AMD EPYC).", "r²SCAN relaxation of the stack in our DFT code, 10 runs (396 atoms): 357 to 697 s each on 16 vCPUs (Intel Xeon)."]}